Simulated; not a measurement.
{"formula": "FeRh2Pt", "space_group": "I-4m2", "property": "magnetic ground state among collinear orders", "method": {"name": "r²SCAN", "program": "dft", "known_error": "On metals of V to Ni other than oxides and halides in our tests, it told rightly whether a magnet has a net moment or is an antiferromagnet in 82 of 96, made strong magnets' net moments 14% too large on average, and gave moments to 13 of 22 that have no magnetic order. Its competing phases and elements may have used any of our builds. Put on one zero, their energies agreed within 0.13 meV per atom in nine of ten, but about one magnetic run in fifty ended in another state."}, "notes": ["The moments are spins alone, and a site's is that within a sphere whose radius is about 0.4 of its atom's shortest bond.", "A label such as Rh1 counts that element's sites, in the structure's order.", "The values with spin–orbit coupling rest on a further run, with no atom moved and the spins started along c. All the others leave it out.", "The polarisation is averaged over about 0.1 eV.", "Moments that are too large can reverse the polarisation's sign, as they do in iron.", "r²SCAN puts the magnetic metals Cr, Fe and Co too low in energy beside many of their compounds, so one that has been made can seem unstable, most of all where that element is among its competing phases.", "In our tests r²SCAN made most magnetic metals' net moments too large, a few by over half. A weak moment can be several times too large, and even a large one may not be real."], "caution": "Some of these results are doubtful; see the notes after them.", "structure": {"cell": {"a": 3.816, "c": 7.627}, "sites": [["Fe", "2a", 0, 0, 0], ["Rh", "2b", 0, 0, 0.5], ["Rh", "2c", 0, 0.5, 0.25], ["Pt", "2d", 0, 0.5, 0.75]], "relaxed_in": "r²SCAN", "starting_structure": "a calculated one from the Alexandria database"}, "values": {"magnetic_order": "ferromagnetic", "kind_of_order_is_decided_in_this_method": true, "net_moment_μB_per_formula_unit": 4.27, "magnetisation_T": 0.9, "site_moments_μB": {"Fe": 3.39, "Rh1": 0.43, "Rh2": 0.39, "Pt": 0.24}, "spin_polarisation_at_fermi_level_percent": 23, "with_spin_orbit": {"sizes_of_spin_moments_μB": {"Fe": 3.38, "Rh": 0.4, "Pt": 0.23}, "net_spin_moment_μB_per_formula_unit": 4.24}, "without_it_on_the_same_k_points": {"sizes_of_spin_moments_μB": {"Fe": 3.39, "Rh": 0.41, "Pt": 0.24}, "net_spin_moment_μB_per_formula_unit": 4.28}, "list_of_orders": [{"order": "parallel spins", "energy_meV_per_magnetic_atom": 0}, {"order": "spins opposed in none of the Fe–Fe pairs at 3.81 Å and half at 4.67 Å", "energy_meV_per_magnetic_atom": 12.6}, {"order": "spins opposed in none of the Fe–Fe pairs at 3.81 Å and all at 4.67 Å", "energy_meV_per_magnetic_atom": 35}, {"order": "spins opposed in half of the Fe–Fe pairs at 3.81 Å and half at 4.67 Å", "energy_meV_per_magnetic_atom": 86}, {"order": "spins opposed in all of the Fe–Fe pairs at 3.81 Å and half at 4.67 Å", "energy_meV_per_magnetic_atom": 120}]}, "ground_state": {"method": "r²SCAN", "program": "dft", "energy_above_hull_meV_per_atom": 40}, "notes_on_the_results": {"notes": ["By their coarse meshes of k-points, the list's energies can be several meV off.", "The crystal lies 40 meV per atom above another structure of this formula, one from OQMD in space group P4/mmm.", "This is the lowest state found from eight collinear starts. The list's distances and energies, per Fe, are from rougher runs with fewer k-points, on the structure relaxed from parallel spins. With the two compared states relaxed and with the full k-points, the best other state of short period (spins opposed in none of the pairs at 3.81 Å and all at 4.67 Å) lies 23 meV per Fe higher. An order that turns over less often, as with two layers up and two down, or unevenly, as with one spin in four, lies closer to parallel spins, at +9.7 meV per Fe with the full k-points, but isn't counted as the best other state. The list leaves out further states, from +121 up."]}}